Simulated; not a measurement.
{"formula": "NaBaPS4", "space_group": "P2_1/m", "property": "relaxed structure and formation energy", "method": {"name": "r²SCAN+rVV10", "program": "dft", "known_error": "On compounds with a large volume per atom in our tests, it missed measured formation enthalpies by 0.06 eV per atom and volumes by 1.7% on average. Its competing phases and elements may have used any of our builds. Put on one zero, their energies agreed within 0.13 meV per atom in nine of ten, but about one magnetic run in fifty ended in another state."}, "notes": ["The hull is built from a list of measured and predicted phases of these elements, in the same method. Most of those were relaxed by a learned potential and then loosely by DFT, which in a few left the potential's cell as it was.", "A label such as S1 counts that element's sites, in the structure's order.", "The formation energy is relative to bcc Na, bcc Ba, black P (measured enthalpies usually start from red P or else from white P, which lies higher) and orthorhombic S₈.", "Our list of phases has no other structure of this formula, so none was compared.", "The gap in r²SCAN+rVV10 is typically 20 to 30% too narrow, by our tests."], "values": {"formation_energy_eV_per_atom": -1.312, "energy_above_hull_meV_per_atom": 30, "cohesive_energy_eV_per_atom": 4.06, "band_gap_eV": 2.66, "gap_is_direct": false, "least_direct_gap_eV": 2.7, "density_g_per_cm3": 2.88, "volume_Å3_per_atom": 26.32, "magnetic_order": "none", "dimensions_of_bonding": 3, "is_polar": false, "nearest_neighbours_Å": {"P–S": 2.02, "Na–S": 2.92, "Ba–S": 3.17}, "neighbours": {"Na": "7 S (5 at 2.92 to 3.09 and 2 at 3.60 Å) [2 more S at 4.23 to 4.31 Å]", "Ba": "9 S at 3.17 to 3.50 Å", "P": "4 S (1 at 2.02, 2 at 2.04 and 1 at 2.08 Å)", "S1": "1 P at 2.02 Å, 3 Na (1 at 3.09 and 2 at 3.60 Å) and 1 Ba at 3.17 Å", "S2": "1 P at 2.08 Å and 4 Ba (1 at 3.18, 2 at 3.38 and 1 at 3.50 Å)", "S3": "1 P at 2.04 Å, 2 Na at 2.92 and 2.94 Å and 2 Ba at 3.22 and 3.29 Å"}, "shortest_distances_of_other_pairs_Å": {"Na–P": 3.43, "Ba–P": 3.55}, "lowest_mixture_of_other_formulas": [{"formula": "Ba3P2S8", "space_group": "P2_1/c", "share_of_atoms": 0.619, "formation_energy_eV_per_atom": -1.516, "structure_is_from": "the Materials Project"}, {"formula": "Na3PS4", "space_group": "P-42_1c", "share_of_atoms": 0.381, "formation_energy_eV_per_atom": -1.061, "structure_is_from": "the Materials Project"}], "energy_above_that_mixture_meV_per_atom": 30}, "structure": {"cell": {"a": 6.612, "b": 6.616, "c": 8.652, "beta": 103.23}, "sites": [["Na", "2e", 0.2277, 0.25, 0.0363], ["Ba", "2e", 0.2226, 0.25, 0.5376], ["P", "2e", 0.7986, 0.25, 0.7263], ["S", "2e", 0.5775, 0.25, 0.8531], ["S", "2e", 0.6813, 0.25, 0.4822], ["S", "4f", 0.0123, 0.5027, 0.2238]], "relaxed_in": "r²SCAN+rVV10", "before_relaxation": {"source": "a calculated one from the Open Quantum Materials Database", "space_group": "P2_1/m", "cell": {"a": 6.782, "b": 6.66, "c": 8.92, "beta": 105.24}, "sites": [["Na", "2e", 0.1922, 0.25, 0.0428], ["Ba", "2e", 0.2287, 0.25, 0.5418], ["P", "2e", 0.8052, 0.25, 0.7194], ["S", "2e", 0.5992, 0.25, 0.8469], ["S", "2e", 0.6763, 0.25, 0.4807], ["S", "4f", 0.0036, 0.504, 0.2312]]}}, "notes_on_the_results": {"notes": ["DFT reaches this structure both by itself and after a learned potential has taken the relaxation's first steps. No distortion of lower symmetry was looked for, except any that an order of spins or orbitals brings, so the crystal may be unstable against one.", "Through its 7 S, Na shares a face with 1 Ba, edges with 4 Na, 1 Ba and 3 P, and corners with 2 Na, 6 Ba and 1 P. Through its 9 S, Ba shares faces with 1 Na, 2 Ba and 1 P, edges with 1 Na, 2 Ba and 3 P, and corners with 6 Na and 4 Ba. Through its 4 S, P shares a face with 1 Ba, edges with 3 Na and 3 Ba, and a corner with 1 Na.", "The relaxed crystal is itself among the listed phases, one from OQMD.", "No moments survive from a start with parallel spins.", "The band gap is indirect, from a point near k = (0.42, 0, 0.37) to the zone-boundary point k = (0.5, 0, 0). At their nearest, the two edges' k-points lie 0.27 Å⁻¹ apart. The least direct gap lies at the zone-boundary point k = (0.5, 0, 0). Here k is in the reciprocal axes of the conventional cell."]}, "run_times": {"relaxation_and_ground_state": ["The learned potential PET-MAD, first guess at the structure, which DFT may not use (14 atoms): 11 s on 4 vCPUs (Intel Xeon).", "r²SCAN+rVV10 single point, 3 runs (14 atoms): from 9 s (24 k-points, spin-polarised) to 18 s (96 k-points) on 4 vCPUs, summing to 44 s.", "r²SCAN+rVV10 relaxation, 2 runs (14 atoms): 17 s (24 k-points, 6 steps) and 18 s (18 k-points, 7 steps) on 4 vCPUs (Intel Xeon 6975P-C).", "r²SCAN+rVV10 single point with band energies, 2 runs (14 atoms, 30 k-points): 20 s (bands at 38 k-points) and 31 s (bands at 85 k-points) on 4 vCPUs (Intel Xeon).", "Together these used 9.4 vCPU-minutes."]}}